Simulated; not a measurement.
{"formula": "ZnCrN2", "space_group": "Pna2_1", "property": "phonon spectrum", "method": {"name": "harmonic phonons by finite displacements in r²SCAN", "program": "The DFT code for the forces and phonopy 4.13 for the interpolation, with our own scripts for the force constants and sums", "known_error": "In our tests on crystals that r²SCAN makes magnetic metals, the highest optical frequency at Γ, without any longitudinal shift, was typically 4% from the measured one and at worst 19% (12 crystals), but it gave a stable ferromagnet (hcp Co) a large imaginary mode in two programs."}, "notes": ["The force constants are from frozen waves at 8 distinct wavevectors, on a superlattice that is at least 10 Å across.", "The electrons are smeared by 0.15 eV, which weakens any anomaly that comes from the Fermi surface.", "The sums over the modes are given whether or not the crystal survives to each temperature, and leave out anharmonicity, thermal expansion, the electrons' part and the spins' part.", "The k-points can move a metal's low modes far: in our tests a denser mesh raised one by half in one metal, and made a large imaginary one real in another.", "An instability that the Fermi surface causes between the calculated wavevectors could be missed, as could a weak one to a uniform strain.", "The Debye temperature is that of a Debye spectrum with the same mean frequency, and can lie far from the usual one, which rests on the sound waves.", "The dispersion's lines are in the reciprocal axes of the conventional cell, and run from Γ up to the wave that doubles the primitive cell. A point with * is interpolated, which is least sure for the lowest branches, and can make a real mode imaginary.", "Wavevectors q are in the reciprocal axes of the conventional cell.", "The remaining notes are on the crystal's structure and ground state.", "r²SCAN can give a metal moments that are too large, or that the real one lacks, and can choose the wrong order."], "caution": "Some of these results are doubtful; see the notes after them.", "values": {"has_imaginary_modes": false, "highest_frequency_cm-1": 679, "optical_frequencies_at_gamma_cm-1": [113, 119, 121, 132, 147, 148, 153, 163, 171, 177, 183, 190, 192, 211, 258, 259, 294, 299, 317, 318, 326, 439, 441, 453, 458, 467, 473, 497, 499, 514, 542, 543, 555, 583, 595, 604, 604, 608, 612, 616, 627, 629, 642, 647, 648], "frequencies_at_zone_boundary_cm-1": {"q = (0, 1/2, 0)": [86, 86, 92, 92, 138, 138, 150, 150, 162, 162, 164, 164, 184, 184, 193, 193, 205, 205, 279, 279, 308, 308, 316, 316, 436, 436, 458, 458, 478, 478, 504, 504, 523, 523, 556, 556, 578, 578, 598, 598, 614, 614, 626, 626, 634, 634, 674, 674], "q = (0, 0, 1/2)": [89, 89, 93, 93, 130, 130, 132, 132, 149, 149, 149, 149, 186, 186, 187, 187, 219, 219, 283, 283, 304, 304, 332, 332, 442, 442, 447, 447, 466, 466, 509, 509, 545, 545, 549, 549, 597, 597, 615, 615, 617, 617, 628, 628, 635, 635, 640, 640], "q = (1/2, 0, 0)": [91, 91, 94, 94, 124, 124, 140, 140, 146, 146, 156, 156, 192, 192, 200, 200, 223, 223, 279, 279, 303, 303, 312, 312, 442, 442, 457, 457, 474, 474, 477, 477, 528, 528, 573, 573, 576, 576, 601, 601, 624, 624, 630, 630, 640, 640, 648, 648], "q = (0, 1/2, 1/2)": [115, 115, 125, 125, 127, 127, 133, 133, 141, 141, 150, 150, 184, 184, 200, 200, 231, 231, 264, 264, 303, 303, 330, 330, 429, 429, 458, 458, 462, 462, 514, 514, 543, 543, 564, 564, 592, 592, 600, 600, 608, 608, 623, 623, 642, 642, 664, 664], "q = (1/2, 1/2, 0)": [115, 115, 119, 119, 121, 121, 124, 124, 158, 158, 166, 166, 198, 198, 199, 199, 238, 238, 263, 263, 297, 297, 307, 307, 450, 450, 455, 455, 475, 475, 481, 481, 532, 532, 567, 567, 573, 573, 590, 590, 622, 622, 630, 630, 647, 647, 665, 665], "q = (1/2, 0, 1/2)": [117, 117, 117, 117, 134, 134, 134, 134, 146, 146, 146, 146, 173, 173, 173, 173, 264, 264, 264, 264, 307, 307, 307, 307, 443, 443, 443, 443, 478, 478, 478, 478, 552, 552, 552, 552, 609, 609, 609, 609, 619, 619, 619, 619, 635, 635, 635, 635], "q = (1/2, 1/2, 1/2)": [123, 123, 126, 126, 134, 134, 143, 143, 153, 153, 156, 156, 170, 170, 180, 180, 267, 267, 267, 267, 295, 295, 308, 308, 435, 435, 453, 453, 471, 471, 486, 486, 549, 549, 551, 551, 596, 596, 602, 602, 613, 613, 623, 623, 649, 649, 650, 650]}, "dispersion_cm-1": {"(ζ, 0, 0)": {"ζ = 0": [0, 0, 0, 113, 119, 121, 132, 147, 148, 153, 163, 171, 177, 183, 190, 192, 211, 258, 259, 294, 299, 317, 318, 326, 439, 441, 453, 458, 467, 473, 497, 499, 514, 542, 543, 555, 583, 595, 604, 605, 608, 612, 616, 627, 629, 642, 647, 648], "ζ = 1/4*": [49, 53, 102, 114, 122, 130, 130, 138, 147, 151, 151, 165, 172, 185, 188, 196, 213, 257, 266, 297, 298, 304, 315, 321, 439, 442, 451, 464, 470, 472, 485, 490, 516, 539, 553, 563, 583, 592, 596, 600, 617, 618, 625, 630, 634, 642, 646, 650], "ζ = 1/2": [91, 91, 94, 94, 124, 124, 140, 140, 146, 146, 156, 156, 192, 192, 200, 200, 223, 223, 279, 279, 303, 303, 312, 312, 442, 442, 457, 457, 474, 474, 477, 477, 528, 528, 573, 573, 576, 576, 601, 601, 624, 624, 630, 630, 640, 640, 648, 648]}, "(0, ζ, 0)": {"ζ = 0": [0, 0, 0, 113, 119, 121, 132, 147, 148, 153, 163, 171, 177, 183, 190, 192, 211, 258, 259, 294, 299, 317, 318, 326, 439, 441, 453, 458, 467, 473, 497, 499, 514, 542, 543, 555, 583, 595, 604, 605, 608, 612, 616, 627, 629, 642, 647, 648], "ζ = 1/4*": [45, 48, 91, 118, 118, 131, 136, 142, 143, 159, 166, 167, 177, 184, 196, 200, 207, 228, 273, 288, 302, 314, 317, 322, 434, 446, 457, 458, 463, 482, 498, 502, 516, 532, 554, 559, 571, 595, 600, 600, 609, 617, 624, 627, 631, 632, 649, 675], "ζ = 1/2": [86, 86, 92, 92, 138, 138, 150, 150, 162, 162, 164, 164, 184, 184, 193, 193, 205, 205, 279, 279, 308, 308, 316, 316, 436, 436, 458, 458, 478, 478, 504, 504, 523, 523, 556, 556, 578, 578, 598, 598, 614, 614, 626, 626, 634, 634, 674, 674]}, "(0, 0, ζ)": {"ζ = 0": [0, 0, 0, 113, 119, 121, 132, 147, 148, 153, 163, 171, 177, 183, 190, 192, 211, 258, 259, 294, 299, 317, 318, 326, 439, 441, 453, 458, 467, 473, 497, 499, 514, 542, 543, 555, 583, 595, 604, 605, 608, 612, 616, 627, 629, 642, 647, 648], "ζ = 1/4*": [51, 54, 108, 111, 116, 127, 128, 139, 146, 148, 153, 160, 169, 189, 190, 191, 196, 260, 267, 295, 301, 306, 325, 330, 437, 443, 451, 459, 464, 467, 504, 505, 527, 538, 548, 553, 590, 601, 604, 610, 614, 614, 619, 633, 634, 635, 640, 647], "ζ = 1/2": [89, 89, 93, 93, 130, 130, 132, 132, 149, 149, 149, 149, 186, 186, 187, 187, 219, 219, 283, 283, 304, 304, 332, 332, 442, 442, 447, 447, 466, 466, 509, 509, 545, 545, 549, 549, 597, 597, 615, 615, 617, 617, 628, 628, 635, 635, 640, 640]}}, "density_of_states": {"bin_width_cm-1": 40, "percent_of_modes": [0, 1, 6, 15, 10, 3, 4, 9, 1, 0, 2, 10, 4, 6, 7, 14, 5]}, "mean_frequency_cm-1": 373, "mean_frequency_by_element_cm-1": {"Zn": 170, "Cr": 298, "N": 512}, "debye_temperature_of_the_mean_frequency_K": 716, "widest_gap_cm-1": 97, "branch_groups": [{"branches": 24, "range_cm-1": [0, 332], "kinetic_energy_percent": {"Zn": 48, "Cr": 40, "N": 12}}, {"branches": 24, "range_cm-1": [429, 679], "kinetic_energy_percent": {"N": 88, "Cr": 10}}], "zero_point_energy_meV_per_atom": 69.4, "vibrational_free_energy_meV_per_atom": {"50 K": 69, "100 K": 68, "200 K": 60, "298 K": 44, "600 K": -39, "1000 K": -204}, "vibrational_entropy_J_per_K_mol_atoms": {"50 K": 1.0, "100 K": 4.4, "200 K": 11.8, "298 K": 18.5, "600 K": 33.3, "1000 K": 45.4}, "isochoric_heat_capacity_J_per_K_mol_atoms": {"50 K": 2.7, "100 K": 7.5, "200 K": 14.5, "298 K": 18.6, "600 K": 23.0, "1000 K": 24.2}, "isochoric_specific_heat_at_298_K_J_per_g_K": 0.512, "mean_on_site_force_constant_N_per_m": {"Zn": 136, "Cr": 354, "N": 232}, "rms_displacement_along_one_axis_at_298_K_Å": {"Zn": 0.078, "Cr": 0.064, "N": 0.073}, "rms_displacement_along_one_axis_at_0_K_Å": {"Zn": 0.042, "Cr": 0.038, "N": 0.053}, "rms_displacement_by_axis_at_298_K_Å": {"Zn": {"a": 0.079, "b": 0.078, "c": 0.078}, "Cr": {"a": 0.063, "b": 0.064, "c": 0.065}, "N": {"a": 0.073, "b": 0.072, "c": 0.073}}}, "structure": {"cell": {"a": 5.511, "b": 6.328, "c": 5.162}, "sites": [["Zn", "4a", 0.0891, 0.122, 0], ["Cr", "4a", 0.076, 0.6268, 0.0025], ["N", "4a", 0.0667, 0.612, 0.641], ["N", "4a", 0.1007, 0.1394, 0.6058]], "relaxed_in": "r²SCAN", "starting_structure": "a calculated one from the Materials Project"}, "ground_state": {"method": "r²SCAN", "program": "dft", "energy_above_hull_meV_per_atom": 57, "magnetic_order": "ferromagnetic"}, "notes_on_the_results": {"notes": ["The zone's boundary is listed only where a wave doubles the cell. The softest mode there has 55% of its kinetic energy on Zn, 30% on Cr and 15% on N, and moves the atoms mostly along c. Zn moves furthest.", "It's calculated as a metal, without LO–TO splitting, so if the real crystal has a gap, the top of each band of modes may be too low.", "The forces are those of its calculated ferromagnetic order at 0 K.", "The remaining notes are on the crystal's structure and ground state.", "The ground state's bands, in r²SCAN, touch or overlap only slightly, and that functional can close a real gap."]}, "run_times": {"this_property": ["r²SCAN single point, 101 runs (spin-polarised): from 69 s (16 atoms, 256 k-points) to 20 min (32 atoms, 128 k-points) on 4 vCPUs, summing to 8.5 h.", "r²SCAN single point, 7 runs (spin-polarised): from 4 s (16 atoms, 256 k-points) to 6 s (32 atoms, 128 k-points) on one H100 GPU, summing to 35 s.", "r²SCAN single point (32 atoms, 128 k-points, spin-polarised): 1.8 min on 16 vCPUs (Intel Xeon).", "phonopy, phonon spectrum and thermal properties from given force constants (16 atoms): 2 s on 4 vCPUs (AMD EPYC).", "phonopy, phonon density of states from given force constants (16 atoms): 2 s on 4 vCPUs (AMD EPYC).", "phonopy, phonon dispersion from given force constants (16 atoms): 2 s on 4 vCPUs (AMD EPYC).", "Together these used 35 vCPU-hours and 35 s of an H100."]}}